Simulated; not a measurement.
{"formula": "Zr2CuGa2", "space_group": "C2/m", "property": "Bader charges", "method": {"name": "r²SCAN, with Bader's analysis of the density", "program": "our DFT code", "known_error": "In our tests on over 100 crystals, our DFT code's and VASP's mean charges of an element differed by 0.01 e in the median, and by about 0.3 e at most, in perchlorates, where our DFT code's match a calculation with all the electrons."}, "notes": ["Sites are numbered by element in the order of the structure's list, and are given only where an element's atoms differ by 0.05 e or more.", "A Bader charge is not an oxidation state: in a salt it's usually smaller, and in an alloy it also counts how the atoms share the space.", "Our own script averages the atoms' charges, and gives any maximum of the density on a bond between two like atoms of a non-metal or metalloid to those atoms.", "Electrons between the atoms, as in an electride, count as an atom's unless the density has a maximum there."], "values": {"mean_charges_e": {"Zr": 1.4, "Cu": -0.78, "Ga": -1.0}, "charges_of_unlike_sites_e": {"Zr1": 1.47, "Zr2": 1.33, "Ga1": -0.64, "Ga2": -1.37}, "mean_basin_volumes_Å3": {"Zr": 16.1, "Cu": 16.1, "Ga": 19.6}}, "structure": {"cell": {"a": 10.016, "b": 4.069, "c": 9.661, "beta": 117.29}, "sites": [["Zr", "4i", 0.0033, 0, 0.3231], ["Zr", "4i", 0.1832, 0, 0.0969], ["Cu", "4i", 0.278, 0, 0.653], ["Ga", "4i", 0.356, 0, 0.4351], ["Ga", "4i", 0.4767, 0, 0.1183]], "relaxed_in": "r²SCAN", "starting_structure": "a calculated one from the Alexandria database"}, "ground_state": {"method": "r²SCAN", "program": "our DFT code", "energy_above_hull_meV_per_atom": 6, "magnetic_order": "none"}, "run_times": {"this_property": ["Our DFT code, r²SCAN single point with Bader charges (10 atoms, 540 k-points): 22 s on 16 vCPUs (AMD EPYC)."]}}